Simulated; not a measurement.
{"formula": "K3VS4", "space_group": "Pnma", "property": "phonon spectrum", "method": {"name": "harmonic phonons by finite displacements in r²SCAN+rVV10", "program": "The DFT code for the forces and phonopy 4.13 for the interpolation, with our own scripts for the force constants and sums", "known_error": "In our tests of r²SCAN on insulators without moments, the highest optical frequency at Γ, without any longitudinal shift, was typically 1.3% from the measured one (91 crystals) and the entropy at 298 K 1.2% (62), with nine in ten within about 6 and 4%, but one soft polar mode was 30% too low."}, "notes": ["The force constants are from frozen waves at 8 distinct wavevectors, on a superlattice that is at least 18 Å across.", "The LO–TO splitting is from Born charges and ε∞ found by perturbation theory with r²SCAN.", "The optical frequencies at Γ are without the shift of the longitudinal modes.", "The sums over the modes are given whether or not the crystal survives to each temperature, and leave out anharmonicity and thermal expansion.", "An instability between the calculated wavevectors could be missed, as could a weak one to a uniform strain.", "The Debye temperature is that of a Debye spectrum with the same mean frequency, and can lie far from the usual one, which rests on the sound waves.", "The dispersion's lines are in the reciprocal axes of the conventional cell, and run from Γ up to the wave that doubles the primitive cell. A point with * is interpolated, which is least sure for the lowest branches, and can make a real mode imaginary. At ζ = 0 the longitudinal modes have their shift for that direction. Only the lowest and the highest modes are listed, and … stands for the rest.", "Wavevectors q are in the reciprocal axes of the conventional cell.", "The remaining notes are on the crystal's structure and ground state.", "The gap in r²SCAN+rVV10 is typically 20 to 30% too narrow, by our tests."], "values": {"has_imaginary_modes": false, "highest_frequency_cm-1": 517, "optical_frequencies_at_gamma_cm-1": [39, 39, 55, 57, 58, 58, 61, 70, 71, 73, 74, 77, 78, 78, 80, 82, 85, 86, 87, 90, 92, 94, 95, 95, 97, 99, 101, 102, 110, 111, 112, 112, 114, 115, 115, 116, 121, 129, 129, 129, 130, 130, 135, 136, 137, 138, 140, 141, 141, 143, 145, 146, 153, 154, 156, 159, 167, 184, 188, 188, 189, 190, 190, 198, 201, 206, 209, 210, 211, 212, 214, 216, 216, 217, 217, 218, 222, 424, 424, 424, 426, 482, 483, 486, 487, 489, 490, 491, 495, 502, 505, 509, 510], "highest_longitudinal_frequency_at_gamma_cm-1": 517, "frequencies_at_zone_boundary_cm-1": {"q = (1/2, 0, 1/2)": [27, 27, 52, 52, 56, 56, 56, 56, 63, 63, 67, 67, 69, 69, 82, 82, 82, 82, 86, 86, 90, 90, 93, 93, 98, 98, 102, 102, 103, 103, 104, 104, 107, 107, 109, 109, 116, 116, 122, 122, 127, 127, 127, 127, 132, 132, 134, 134, 136, 136, 141, 141, 146, 146, 152, 152, 156, 156, 164, 164, 186, 186, 190, 190, 193, 193, 195, 195, 208, 208, 210, 210, 215, 215, 215, 215, 217, 217, 219, 219, 424, 424, 425, 425, 480, 480, 484, 484, 489, 489, 499, 499, 507, 507, 515, 515], "q = (0, 0, 1/2)": [30, 30, 36, 36, 50, 50, 60, 60, 63, 63, 66, 66, 73, 73, 76, 76, 79, 79, 85, 85, 85, 85, 89, 89, 92, 92, 99, 99, 102, 102, 108, 108, 111, 111, 120, 120, 124, 124, 125, 125, 126, 126, 129, 129, 133, 133, 136, 136, 137, 137, 138, 138, 145, 145, 149, 149, 159, 159, 161, 161, 185, 185, 189, 189, 189, 189, 199, 199, 207, 207, 212, 212, 214, 214, 214, 214, 216, 216, 220, 220, 424, 424, 425, 425, 481, 481, 487, 487, 489, 489, 500, 500, 507, 507, 513, 513], "q = (1/2, 0, 0)": [32, 32, 40, 40, 51, 51, 59, 59, 63, 63, 71, 71, 73, 73, 77, 77, 79, 79, 80, 80, 85, 85, 94, 94, 94, 94, 99, 99, 101, 101, 107, 107, 112, 112, 113, 113, 116, 116, 118, 118, 124, 124, 127, 127, 134, 134, 135, 135, 139, 139, 142, 142, 146, 146, 154, 154, 159, 159, 165, 165, 186, 186, 190, 190, 193, 193, 195, 195, 208, 208, 212, 212, 213, 213, 214, 214, 216, 216, 221, 221, 424, 424, 425, 425, 485, 485, 488, 488, 489, 489, 494, 494, 507, 507, 514, 514], "q = (0, 1/2, 0)": [34, 34, 38, 38, 52, 52, 52, 52, 61, 61, 69, 69, 70, 70, 75, 75, 79, 79, 80, 80, 86, 86, 93, 93, 95, 95, 102, 102, 103, 103, 106, 106, 110, 110, 113, 113, 113, 113, 117, 117, 126, 126, 128, 128, 131, 131, 137, 137, 140, 140, 144, 144, 150, 150, 150, 150, 160, 160, 166, 166, 185, 185, 188, 188, 195, 195, 196, 196, 207, 207, 211, 211, 213, 213, 217, 217, 218, 218, 218, 218, 424, 424, 425, 425, 483, 483, 486, 486, 492, 492, 494, 494, 509, 509, 515, 515], "q = (0, 1/2, 1/2)": [40, 40, 41, 41, 46, 46, 60, 60, 61, 61, 62, 62, 71, 71, 72, 72, 84, 84, 87, 87, 90, 90, 90, 90, 97, 97, 102, 102, 104, 104, 108, 108, 111, 111, 115, 115, 116, 116, 117, 117, 126, 126, 129, 129, 134, 134, 134, 134, 139, 139, 140, 140, 144, 144, 151, 151, 160, 160, 162, 162, 185, 185, 187, 187, 194, 194, 196, 196, 208, 208, 211, 211, 213, 213, 214, 214, 218, 218, 220, 220, 424, 424, 425, 425, 483, 483, 484, 484, 488, 488, 498, 498, 508, 508, 516, 516], "q = (1/2, 1/2, 0)": [41, 41, 41, 41, 54, 54, 54, 54, 59, 59, 59, 59, 78, 78, 78, 78, 84, 84, 84, 84, 90, 90, 90, 90, 96, 96, 96, 96, 105, 105, 105, 105, 107, 107, 107, 107, 117, 117, 117, 117, 127, 127, 127, 127, 138, 138, 138, 138, 141, 141, 141, 141, 148, 148, 148, 148, 160, 160, 160, 160, 186, 186, 186, 186, 196, 196, 196, 196, 209, 209, 209, 209, 215, 215, 215, 215, 218, 218, 218, 218, 425, 425, 425, 425, 484, 484, 484, 484, 490, 490, 490, 490, 512, 512, 512, 512], "q = (1/2, 1/2, 1/2)": [43, 43, 43, 43, 52, 52, 52, 52, 67, 67, 67, 67, 75, 75, 75, 75, 80, 80, 80, 80, 94, 94, 94, 94, 99, 99, 99, 99, 108, 108, 108, 108, 112, 112, 112, 112, 117, 117, 117, 117, 127, 127, 127, 127, 134, 134, 134, 134, 141, 141, 141, 141, 143, 143, 143, 143, 160, 160, 160, 160, 186, 186, 186, 186, 196, 196, 196, 196, 209, 209, 209, 209, 213, 213, 213, 213, 220, 220, 220, 220, 425, 425, 425, 425, 482, 482, 482, 482, 490, 490, 490, 490, 514, 514, 514, 514]}, "dispersion_cm-1": {"(ζ, 0, 0)": {"ζ = 0": [0, 0, 0, 39, 39, 55, 57, 58, 58, 61, 70, 71, 73, 74, 77, 78, 79, "…", 495, 505, 509, 510, 516], "ζ = 1/4*": [19, 20, 37, 39, 43, 55, 59, 60, 60, 64, 65, 67, 68, 75, 76, "…", 494, 506, 509, 511, 515], "ζ = 1/2": [32, 32, 40, 40, 51, 51, 59, 59, 63, 63, 71, 71, 73, 73, 77, 77, 79, 79, 80, 80, 85, 85, 94, 94, 94, 94, 99, 99, 101, 101, "…", 488, 488, 489, 489, 494, 494, 507, 507, 514, 514]}, "(0, ζ, 0)": {"ζ = 0": [0, 0, 0, 39, 39, 55, 57, 58, 61, 70, 71, 71, 73, 74, 78, 78, 79, "…", 502, 505, 509, 510, 517], "ζ = 1/4*": [17, 18, 29, 44, 46, 50, 57, 57, 59, 63, 69, 69, 71, 74, 75, "…", 499, 507, 509, 512, 517], "ζ = 1/2": [34, 34, 38, 38, 52, 52, 52, 52, 61, 61, 69, 69, 70, 70, 75, 75, 79, 79, 79, 79, 86, 86, 93, 93, 95, 95, 102, 102, 103, 103, "…", 486, 486, 492, 492, 494, 494, 509, 509, 515, 515]}, "(0, 0, ζ)": {"ζ = 0": [0, 0, 0, 39, 39, 55, 57, 58, 58, 61, 70, 71, 73, 74, 77, 78, 79, "…", 502, 505, 509, 510, 516], "ζ = 1/4*": [18, 20, 36, 36, 41, 50, 57, 59, 59, 67, 68, 70, 72, 73, 75, "…", 501, 506, 509, 511, 515], "ζ = 1/2": [30, 30, 36, 36, 50, 50, 60, 60, 63, 63, 66, 66, 73, 73, 76, 76, 79, 79, 85, 85, 85, 85, 89, 89, 92, 92, 99, 99, 102, 102, "…", 487, 487, 489, 489, 500, 500, 507, 507, 513, 513]}}, "density_of_states": {"bin_width_cm-1": 40, "percent_of_modes": [3, 15, 23, 20, 11, 13, 0, 0, 0, 0, 4, 0, 12]}, "mean_frequency_cm-1": 187, "mean_frequency_by_element_cm-1": {"K": 111, "V": 318, "S": 210}, "debye_temperature_of_the_mean_frequency_K": 358, "widest_gap_cm-1": 202, "branch_groups": [{"branches": 60, "range_cm-1": [0, 175], "kinetic_energy_percent": {"K": 58, "S": 36}}, {"branches": 20, "range_cm-1": [184, 222], "kinetic_energy_percent": {"S": 84}}, {"branches": 4, "range_cm-1": [424, 426], "kinetic_energy_percent": {"S": 99}}, {"branches": 12, "range_cm-1": [480, 517], "kinetic_energy_percent": {"V": 51, "S": 49}}], "zero_point_energy_meV_per_atom": 34.7, "vibrational_free_energy_meV_per_atom": {"50 K": 34, "100 K": 29, "200 K": 8, "298 K": -23, "600 K": -160, "1000 K": -402}, "vibrational_entropy_J_per_K_mol_atoms": {"50 K": 4.8, "100 K": 13.3, "200 K": 26.1, "298 K": 34.8, "600 K": 51.4, "1000 K": 63.9}, "isochoric_heat_capacity_J_per_K_mol_atoms": {"50 K": 8.6, "100 K": 15.7, "200 K": 20.9, "298 K": 22.7, "600 K": 24.3, "1000 K": 24.7}, "isochoric_specific_heat_at_298_K_J_per_g_K": 0.614, "mean_on_site_force_constant_N_per_m": {"K": 32, "V": 409, "S": 122}, "rms_displacement_along_one_axis_at_298_K_Å": {"K": 0.166, "V": 0.117, "S": 0.15}, "rms_displacement_along_one_axis_at_0_K_Å": {"K": 0.068, "V": 0.046, "S": 0.063}, "rms_displacement_by_axis_at_298_K_Å": {"K": {"a": 0.154, "b": 0.186, "c": 0.156}, "V": {"a": 0.11, "b": 0.129, "c": 0.112}, "S": {"a": 0.138, "b": 0.161, "c": 0.149}}}, "structure": {"cell": {"a": 9.075, "b": 10.456, "c": 9.077}, "sites": [["K", "4c", 0.1398, 0.25, 0.0886], ["K", "8d", 0.0507, 0.5437, 0.2924], ["V", "4c", 0.2163, 0.25, 0.5165], ["S", "4c", -0.0024, 0.25, 0.4232], ["S", "4c", 0.199, 0.25, 0.752], ["S", "8d", 0.1692, 0.5805, 0.9494]], "relaxed_in": "r²SCAN+rVV10", "starting_structure": "a measured one from the Crystallography Open Database"}, "ground_state": {"method": "r²SCAN+rVV10", "program": "dft", "energy_above_hull_meV_per_atom": 0, "magnetic_order": "none"}, "notes_on_the_results": {"notes": ["The zone's boundary is listed only where a wave doubles the cell. The softest mode there has 50% of its kinetic energy on K and 40% on S, and moves the atoms mostly along b. K moves furthest."]}, "run_times": {"this_property": ["r²SCAN+rVV10 single point, 119 runs: from 17 s (32 atoms, 32 k-points) to 86 s (64 atoms, 16 k-points) on 16 vCPUs, summing to 91 min.", "r²SCAN DFPT permittivity and Born charges with their ground state (32 atoms, 3×3×3 k-mesh, further k-points of its own for the field's response): 33 s on 16 vCPUs (Intel Xeon).", "phonopy, phonon spectrum and thermal properties from given force constants (32 atoms): 5 s on 4 vCPUs (AMD EPYC).", "phonopy, phonon density of states from given force constants (32 atoms): 2 s on 4 vCPUs (AMD EPYC).", "phonopy, phonon dispersion from given force constants (32 atoms): 1 s on 4 vCPUs (AMD EPYC).", "Together these used 24 vCPU-hours."]}}